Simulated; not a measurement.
{"formula": "FeTh2S5", "space_group": "C2/c", "property": "magnetic ground state among collinear orders", "method": {"name": "r²SCAN", "program": "dft", "known_error": "On insulators without a U in our tests, it told rightly whether a magnet has a net moment or is an antiferromagnet in 124 of 135, missed measured ordered moments by 0.4 μB on average, and gave an order to 9 of 22 that really have none. Its competing phases and elements may have used one too. Put on one zero, their energies agreed within 0.13 meV per atom in nine of ten, but about one magnetic run in fifty ended in another state."}, "notes": ["The moments are spins alone, and a site's is that within a sphere whose radius is about 0.4 of its atom's shortest bond.", "A label such as S2 counts that element's sites, in the structure's order.", "The values with spin–orbit coupling rest on a further run, with no atom moved and the spins started along c. All the others leave it out."], "caution": "Some of these results are doubtful; see the notes after them.", "values": {"magnetic_order": "antiferromagnetic", "kind_of_order_is_decided_in_this_method": true, "net_moment_μB_per_formula_unit": 0.0, "site_moments_μB": {"Fe": [3.39, -3.39], "S2": [0.05, -0.05]}, "with_spin_orbit": {"sizes_of_spin_moments_μB": {"Fe": 3.39}}, "without_it_on_the_same_k_points": {"sizes_of_spin_moments_μB": {"Fe": 3.39}}, "list_of_orders": [{"order": "the ground state's order (spins opposed in all of the Fe–Fe pairs at 4.84 Å, none at 6.42 Å and all at 7.93 Å)", "energy_meV_per_magnetic_atom": -58}, {"order": "spins opposed in all of the Fe–Fe pairs at 4.84 Å, none at 6.42 Å and none at 7.93 Å", "energy_meV_per_magnetic_atom": -54}, {"order": "spins opposed in half of the Fe–Fe pairs at 4.84 Å, all at 6.42 Å and all at 7.93 Å", "energy_meV_per_magnetic_atom": -34}, {"order": "spins opposed in half of the Fe–Fe pairs at 4.84 Å, all at 6.42 Å and half at 7.93 Å", "energy_meV_per_magnetic_atom": -32}, {"order": "parallel spins", "energy_meV_per_magnetic_atom": 0}]}, "structure": {"cell": {"a": 15.027, "b": 6.45, "c": 7.192, "beta": 97.11}, "sites": [["Fe", "4c", 0.25, 0.25, 0], ["Th", "8f", 0.1066, 0.2221, 0.5776], ["S", "4e", 0, 0.0734, 0.25], ["S", "8f", 0.0914, 0.3729, 0.9331], ["S", "8f", 0.2211, 0.0733, 0.3103]], "relaxed_in": "r²SCAN", "starting_structure": "a calculated one from the Materials Project"}, "ground_state": {"method": "r²SCAN", "program": "dft", "energy_above_hull_meV_per_atom": 20}, "notes_on_the_results": {"notes": ["By their coarse meshes of k-points, the list's energies can be several meV off.", "Spins are opposed in all of the Fe–Fe pairs at 4.83 Å and in none at 6.45 Å. The spins form alternating (001) layers, 3.6 Å apart. The pairs that S bridges at over 140° are Fe–S–Fe at 4.83 Å (143°), all opposed.", "This is the lowest state found from nine collinear starts. The list's distances and energies, per Fe, are from rougher runs with fewer k-points, on the structure relaxed from parallel spins. With the two compared states relaxed and with the full k-points, this state lies 62 meV per Fe below parallel spins. The list leaves out further states, from −29 up.", "Without a U, the gap in r²SCAN of a compound with moments on an open d shell can be several times too narrow."]}}